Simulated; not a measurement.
{"formula": "Yb2ZnSe4", "space_group": "Fd-3m", "property": "magnetic ground state among collinear orders", "method": {"name": "r²SCAN+rVV10", "program": "dft", "known_error": "On compounds of Ce, Yb and the actinides in our tests, it told rightly whether a magnet has a net moment or is an antiferromagnet in 29 of 41, and gave moments to 30 of 43 that have no magnetic order. Its competing phases and elements may have used any of our builds. Put on one zero, their energies agreed within 0.13 meV per atom in nine of ten, but about one magnetic run in fifty ended in another state."}, "notes": ["The moments are spins alone, and a site's is that within a sphere whose radius is about 0.4 of its atom's shortest bond.", "The values with spin–orbit coupling rest on a further run, with no atom moved and the spins started along c. All the others leave it out.", "A real form can lie above another if it is made at high pressure or temperature. DFT can also misrank two forms, as r²SCAN puts rutile above anatase, and hcp Co above bcc.", "r²SCAN binds trivalent Yb too weakly, by about 0.6 eV for each Yb atom beyond its usual error, and divalent YbCl₂ by 0.4, in our tests against measurement. It also puts Yb's filled 4f levels too high, which narrows the gap of a compound of divalent Yb or closes it.", "r²SCAN+rVV10 can give a metal moments that are too large, or that the real one lacks, and can choose the wrong order."], "caution": "Some of these results are doubtful; see the notes after them.", "structure": {"origin_choice": 2, "cell": {"a": 11.292}, "sites": [["Yb", "16c", 0, 0, 0], ["Zn", "8b", 0.375, 0.375, 0.375], ["Se", "32e", 0.2492, 0.2492, 0.2492]], "relaxed_in": "r²SCAN+rVV10", "starting_structure": "a calculated one from the Materials Project"}, "values": {"magnetic_order": "antiferromagnetic", "kind_of_order_is_decided_in_this_method": true, "net_moment_μB_per_formula_unit": 0.0, "site_moments_μB": {"Yb": [0.65, -0.65]}, "with_spin_orbit": {"sizes_of_spin_moments_μB": {"Yb": 0.56}}, "without_it_on_the_same_k_points": {"sizes_of_spin_moments_μB": {"Yb": 0.65}}, "list_of_orders": [{"order": "the ground state's order (spins opposed in 2/3 of the Yb–Yb pairs at 3.99 Å and 1/3 at 6.91 Å)", "energy_meV_per_magnetic_atom": -19.4}, {"order": "spins opposed in 2/3 of the Yb–Yb pairs at 3.99 Å and 2/3 at 6.91 Å", "energy_meV_per_magnetic_atom": -12.2}, {"order": "spins opposed in half of the Yb–Yb pairs at 3.99 Å and half at 6.91 Å", "energy_meV_per_magnetic_atom": -9.9}, {"order": "spins opposed in 1/3 of the Yb–Yb pairs at 3.99 Å and 2/3 at 6.91 Å", "energy_meV_per_magnetic_atom": -9.3}, {"order": "parallel spins", "energy_meV_per_magnetic_atom": 0}]}, "ground_state": {"method": "r²SCAN+rVV10", "program": "dft", "energy_above_hull_meV_per_atom": 95}, "notes_on_the_results": {"notes": ["By their coarse meshes of k-points, the list's energies can be several meV off.", "Another structure of this formula, one built by analogy with a form of Yb₂ZnS₄, in space group Pnma, lies 10 meV per atom below the crystal.", "Spins are opposed in 2/3 of the Yb–Yb pairs at 3.99 Å.", "This is the lowest state found from 14 collinear starts. The list's distances and energies, per Yb, are from rougher runs with fewer k-points, on the structure relaxed from parallel spins. With the full k-points, and relaxed only where that promised a gain, this state lies 17.9 meV per Yb below parallel spins. Relaxing this order promised next to no gain, so its structure is the one to which the parallel start relaxed. The list leaves out the state without moments, which lies at +115.", "With an open 4f shell on Yb, the crystal may really have a gap: in our tests r²SCAN left none in NaYbS₂, to which HSE06 gave 2.2 eV.", "Spin–orbit coupling takes the ground state's density of states at the Fermi level from 0.38 to 0.55 per eV per atom. So large a change may come from a sharp peak, and is then unreliable."]}}